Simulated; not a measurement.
{"formula": "ZrTi4Mn", "space_group": "C2/m", "property": "relaxed structure and formation energy", "method": {"name": "r²SCAN", "program": "dft", "known_error": "On alloys and other crystals with few anions or none in our tests, it missed measured formation enthalpies by 0.05 eV per atom and volumes by 1.5% on average. Its competing phases and elements may have used any of our builds. Put on one zero, their energies agreed within 0.13 meV per atom in nine of ten, but about one magnetic run in fifty ended in another state."}, "notes": ["A learned potential took the relaxation's first steps, and DFT finished it. No distortion of lower symmetry was looked for, except any that an order of spins or orbitals brings, so the crystal may be unstable against one.", "The hull is built from a list of measured and predicted phases of these elements, in the same method. Most of those were relaxed by a learned potential and then loosely by DFT, which in a few left the potential's cell as it was.", "In our tests the cohesive energies of 22 transition metals missed by 0.4 eV per atom on average, and a compound carries its elements' errors in proportion.", "The states at the Fermi level are averaged over about 0.1 eV.", "A label such as Ti1 counts that element's sites, in the structure's order.", "Our list of phases has no other structure of this formula, so none was compared."], "structure": {"cell": {"a": 9.63, "b": 4.483, "c": 5.537, "beta": 122.4}, "sites": [["Zr", "2a", 0, 0, 0], ["Ti", "4i", 0.2845, 0, 0.64], ["Ti", "4i", 0.3574, 0, 0.2063], ["Mn", "2c", 0, 0, 0.5]], "relaxed_in": "r²SCAN", "before_relaxation": {"source": "a calculated one from the Alexandria database", "space_group": "C2/m", "cell": {"a": 9.642, "b": 4.491, "c": 5.543, "beta": 122.41}, "sites": [["Zr", "2a", 0, 0, 0], ["Ti", "4i", 0.2859, 0, 0.6416], ["Ti", "4i", 0.3568, 0, 0.205], ["Mn", "2c", 0, 0, 0.5]]}}, "values": {"formation_energy_eV_per_atom": 0.01, "energy_above_hull_meV_per_atom": 52, "cohesive_energy_eV_per_atom": 4.6, "band_gap_eV": 0.0, "states_at_fermi_level_per_eV_per_atom": 0.72, "unenhanced_sommerfeld_coefficient_mJ_per_K2_per_mol_of_atoms": 1.71, "density_g_per_cm3": 5.56, "volume_Å3_per_atom": 16.82, "magnetic_order": "none", "dimensions_of_bonding": 3, "is_polar": false, "nearest_neighbours_Å": {"Ti–Mn": 2.41, "Zr–Mn": 2.77}, "neighbours": {"Zr": "2 Mn at 2.77 Å and 12 Ti at 2.98 to 3.15 Å", "Ti1": "1 Mn at 2.41 Å, 7 Ti at 2.60 to 3.08 Å and 3 Zr (2 at 2.98 and 1 at 3.11 Å)", "Ti2": "2 Mn at 2.68 Å, 8 Ti at 2.82 to 3.08 Å and 3 Zr (1 at 2.99 and 2 at 3.15 Å)", "Mn": "6 Ti (2 at 2.41 and 4 at 2.68 Å) and 2 Zr at 2.77 Å"}, "lowest_mixture_of_other_formulas": [{"formula": "Ti", "share_of_atoms": 0.667}, {"formula": "ZrMn2", "space_group": "P6_3/mmc", "share_of_atoms": 0.25, "formation_energy_eV_per_atom": -0.171, "structure_is_from": "the Materials Project"}, {"formula": "Zr", "share_of_atoms": 0.083}], "energy_above_that_mixture_meV_per_atom": 52}, "notes_on_the_results": {"notes": ["The formation energy is relative to ω-Zr (lower in r²SCAN than its usual form), ω-Ti (lower in r²SCAN than its usual form) and antiferromagnetic δ-Mn (lower in r²SCAN than its usual form).", "No lower state came from starting with parallel or opposed spins."]}, "run_times": {"relaxation_and_ground_state": ["The learned potential PET-OMat, first guess at the structure, which DFT may not use (6 atoms): 7 s on 4 vCPUs (AMD EPYC).", "r²SCAN single point, 7 runs (6 atoms): from 15 s (384 k-points, light settings) to 37 s (384 k-points, spin-polarised, light settings) on 4 vCPUs (Intel Xeon), summing to 3.1 min.", "r²SCAN single point, 8 runs (12 atoms, spin-polarised, light settings): from 13 s to 44 s (both of those: 192 k-points) on 16 vCPUs, summing to 3.6 min.", "r²SCAN relaxation, 3 runs (6 atoms): from 9 s (400 k-points, 6 steps) to 29 s (384 k-points, spin-polarised, 9 steps) on 16 vCPUs, summing to 55 s.", "r²SCAN single point, 2 runs (6 atoms, 288 k-points, spin-polarised, light settings): 2.1 to 2.2 min each on 4 vCPUs (Intel Xeon).", "r²SCAN single point with band energies (6 atoms, 480 k-points, bands at 554 k-points): 7 s on 16 vCPUs (AMD EPYC).", "Together these used 1.7 vCPU-hours."]}}